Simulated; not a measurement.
{"property": "adsorption energy", "adsorbate": "EtI", "adsorbate_name": "iodoethane", "adsorbate_formula": "C2H5I", "surface": "Ru(0001), with a full layer of H in fcc hollows", "series": ["Adsorption of ethyl compounds, EtX, on Ru(0001), with a full layer of H in fcc hollows, changing the head group X", "Adsorption of EtI on Ru(0001), changing how the surface is ended"], "definition": "The energy of the slab with one adsorbate, less those of the relaxed clean slab and the free adsorbate, so that a negative one means binding. It has no zero-point, thermal or spin–orbit term.", "method": "Plane-wave PAW DFT, with a dipole correction and Gaussian smearing of 0.2 eV, extrapolated to none. r²SCAN+rVV10 relaxed the slabs at a cutoff of 570 eV with a shifted 2×2 mesh, and their energies are single points with a shifted 3×3 mesh. rev-vdW-DF2 and vdW-DF2 each relaxed the lowest structure and its references again, with no search of its own (so a looser form may be lower in it) and with the slab scaled to its own lattice, at 510 eV (570 for vdW-DF2). The free adsorbate is in a box, at Γ with 0.01 eV of smearing. The DFT code's cutoffs are the middle of a smooth edge, and its single points have its search for lower electronic states. The slab's runs have no spin.", "slab": "The slab was cut from the bulk crystal, with 4 atomic layers. The lowest 2 are held at the bulk's places. Its cell has 64 Ru and 16 H, and one adsorbate on one side, which is 0.99 per nm².", "search": "The learned potential PET-MAD with D3 and another learned potential proposed poses from 240 starts and 48 further moves. DFT took a few steps in 10 trials, and went on to relax 4. The search was for the whole molecule, and didn't look for its reactions, whose products may lie much lower. Starts were put in contact, so a barrier may lie between the gas and a structure here.", "known_errors": "This sort of face wasn't checked against measurements. On others r²SCAN+rVV10 mostly bound small adsorbates too strongly, with mean errors of 23% for atoms, radicals and CO on bare metals, 31% for other molecules there and 41% on bare conducting compounds. Against the RPA on its own structures, on Cu, Ru, Mo and TiN, r²SCAN+rVV10 bound molecules more strongly by 0.42 eV on average (44%, in 38 cases), and atoms and radicals by 0.45 eV (12%, in 17). rev-vdW-DF2 did so by 21% and 13%. In 70 random cases, two searches that were at least as thorough as this one differed by over 0.05 eV in five (by up to 1.2 eV, or about 50%), and in a sixth only one of them found a minimum with the molecule whole. So a lower structure is missed in a few per cent or more. In 25 cases, 1.3 to 2 times the area moved the energy by 0.02 eV on average (1%), and 0.19 at most. On ten metallic faces two more held layers moved CO's and O's energies by 0.06 eV on average (2%), and by 0.13 at most.", "adsorption_energy_eV": {"r²SCAN+rVV10": -0.46, "rev-vdW-DF2": -0.4, "vdW-DF2": -0.37}, "agreement": "The 3 functionals agree on the sign. They span 0.09 eV, or 20% of r²SCAN+rVV10's value.", "in_r²SCAN+rVV10": {"geometry": {"about": "A bond here is a distance within 0.4 Å of the sum of two covalent radii, or 0.3 Å with H.", "binding": "No atom of it is within bonding distance of the surface, and it has no ordinary hydrogen bond.", "pair_that_comes_nearest_to_a_bond_ang": {"adsorbate I to surface Ru": 3.93}, "height_of_its_lowest_C_over_the_outermost_Ru_ang": 3.9, "its_most_changed_bonds_free_and_adsorbed_ang": {"C–H": [[1.089, 1.095], [1.094, 1.09], [1.086, 1.09], [1.089, 1.091]], "I–C": [[2.167, 2.169]], "C–C": [[1.508, 1.507]]}, "largest_move_in_the_slab_but_for_H_ang": {"Ru": 0.01}, "shortest_distance_to_its_periodic_images_ang": 7.35}, "parts_of_the_energy_eV": {"straining_the_slab": 0.01, "straining_the_adsorbate": 0.0, "joining_the_two_in_those_shapes": -0.47}, "rVV10's_term_within_the_whole_eV": -0.33, "bader_charges_e": {"net_on_the_adsorbate's_atoms": 0.03}, "dipole_of_the_free_adsorbate_debye": 2.11, "work_function_clean_and_covered_eV": [5.08, 4.87], "d_band_centre_of_the_clean_site_from_the_fermi_level_eV": {"Ru": -1.82}, "other_relaxed_structures": [{"binding": "Its I is bonded to 3 Ru of the surface, in a hollow with an atom of the next layer beneath it. Within the slab 3 Ru–H bonds formed.", "closest_bonds": ["adsorbate I (which had bonds to 1 C) to surface Ru (which had 3 H among its neighbours), 2.84 Å", "adsorbate I (which had bonds to 1 C) to surface Ru (which had 3 H among its neighbours), 2.89 Å"], "energy_from_the_same_zero_eV": 0.07}], "structure": {"about": "In Å, from the slab's nearest atom, with z along the outward normal.", "cell_ang": [[10.788, 0.0, 0.0], [-5.394, 9.343, 0.0], [0.0, 0.0, 28.0]], "adsorbate": ["C 1.87 -2.22 3.00", "C 0.67 -1.31 2.88", "I 1.23 0.78 2.91", "H 2.37 -2.09 3.96", "H 2.59 -2.04 2.20", "H 1.53 -3.26 2.92", "H -0.04 -1.41 3.69", "H 0.15 -1.42 1.92"], "nearest_atoms_of_the_slab": ["H 0.00 0.00 0.00", "H 1.37 -2.32 0.00", "H -1.33 -2.32 0.01", "H 4.07 -2.32 0.01", "Ru 0.02 -1.54 -1.03", "H 2.75 0.00 0.01", "Ru 2.72 -1.54 -1.02", "H 1.38 2.39 0.00", "H 2.72 -4.65 0.01", "H 0.03 -4.65 0.01", "H -2.67 0.02 0.01", "Ru 1.37 0.80 -1.02"]}}, "as_the_other_functionals_relaxed_it": {"rev-vdW-DF2": {"lattice_longer_by_percent": 0.5, "distance_from_its_I_to_Ru_ang": 3.95}, "vdW-DF2": {"lattice_longer_by_percent": 3.6, "distance_from_its_I_to_Ru_ang": 4.23}}, "orbital_levels_from_the_vacuum_eV": {"about": "An empty level within 1.2 eV of the vacuum is left out.", "r²SCAN+rVV10": {"free_adsorbate": {"highest_filled": -6.31, "lowest_empty": -1.49}}}, "runs_below": "They are those on the slab with its adsorbate, and any that ran out of memory. The references' had like inputs, and are left out with their warnings. The first steps were stopped after six on purpose, which the DFT code can call a failure.", "run_times": ["relaxations with a learned potential, and not DFT (88 atoms): 20 s on one shared H100.", "search for poses with the learned potential PET-MAD-S 1.6.0 and D3 (88 atoms): 854 s on 16 vCPUs (AMD EPYC).", "r²SCAN+rVV10 first steps from several poses in the DFT code, 3 runs (88 atoms): 1,380 to 1,902 s each on 8 vCPUs (Intel Xeon).", "r²SCAN+rVV10 relaxation, 4 runs (88 atoms): 82 to 260 s each on 8 vCPUs (AMD EPYC, Intel Xeon).", "r²SCAN+rVV10 single point, 4 runs (88 atoms): 310 to 808 s each on 8 vCPUs (AMD EPYC, Intel Xeon).", "rev-vdW-DF2 relaxation (88 atoms): 385 s on 8 vCPUs (AMD EPYC).", "rev-vdW-DF2 single point (88 atoms): 124 s on 8 vCPUs (AMD EPYC).", "vdW-DF2 relaxation (88 atoms): 286 s on 8 vCPUs (AMD EPYC).", "vdW-DF2 single point (88 atoms): 185 s on 8 vCPUs (Intel Xeon)."]}